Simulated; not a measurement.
{"formula": "TlMnZrF7", "space_group": "Cmcm", "property": "infrared spectrum", "method": {"name": "r²SCAN+U (U = 1.7 eV on Mn), from the harmonic vibrations at Γ and the Born charges, with those charges from Berry phases, and with the electronic permittivity in HSE06", "program": "dft", "known_error": "In our tests of r²SCAN on 200 measured infrared and Raman lines of 41 crystals, half of the frequencies were within 1.6% and nine in ten within 7%, soft ones worst, but no intensity was compared with a measurement; none of those tests was on a magnet."}, "notes": ["In our tests HSE06's electronic permittivity was 5% below the measured one in MnO, and 7 to 25% below PBEsol+U's in four oxides.", "By symmetry, the optical modes are 9Ag + 8B1g + 3B2g + 7B3g, seen in Raman spectra alone; 8B1u + 10B2u + 8B3u, seen in infrared spectra alone; and 4Au, seen in neither.", "Only a few kinds of bond are examined in naming a mode's motion, so it may also stretch others.", "The magnetic order has less symmetry than the atoms, and the modes are averaged over its domains, so any splitting that it causes is left out.", "The lines are at their harmonic, transverse frequencies. Stability away from Γ wasn't calculated. Intensities are areas, averaged over directions and for a mole of the formula as it's written. A relative one has the largest as 100, and is null where symmetry forbids the line. Brackets give the direction of the field that is absorbed. Only the main shares of the kinetic energy are given.", "The values leave out spin–orbit coupling.", "The remaining notes are on the crystal's structure and ground state.", "A measured crystal that otherwise matches it is reported with a distortion to a lower symmetry, which the calculated one lacks.", "In our tests on five chlorides and bromides, the gap in r²SCAN with a U was up to 1.5 eV too narrow. We have tested no fluoride, whose gap may be several eV too narrow.", "With spin–orbit coupling a gap in r²SCAN+U is usually too narrow, so it needn't be nearer the real one than the gap without.", "r²SCAN+U can choose the wrong magnetic order, or give one to a crystal that really has none."], "caution": "Some of these results are doubtful; see the notes after them.", "structure": {"cell": {"a": 6.679, "b": 10.962, "c": 8.299}, "sites": [["Tl", "4a", 0, 0, 0], ["Mn", "4c", 0, 0.3084, 0.25], ["Zr", "4c", 0, 0.6908, 0.25], ["F", "4c", 0, 0.5046, 0.25], ["F", "8f", 0, 0.2999, 0.506], ["F", "8g", 0.1828, 0.848, 0.25], ["F", "8g", 0.198, 0.1416, 0.25]], "relaxed_in": "r²SCAN+U (U = 1.7 eV on Mn)", "starting_structure": "a measured one from the Crystallography Open Database"}, "values": {"infrared_active_lines": 26, "strongest_line_cm-1": 483, "its_intensity_km_per_mol": 725, "total_intensity_km_per_mol": 3307, "highest_polar_longitudinal_frequency_cm-1": 590, "lines": [{"frequency_cm-1": 11, "symmetry": "B1u (∥ c)", "relative_intensity": 0, "raman_active": false, "kinetic_energy": "F 90%"}, {"frequency_cm-1": 16, "symmetry": "B3g", "relative_intensity": null, "raman_active": true, "kinetic_energy": "F 99%"}, {"frequency_cm-1": 26, "symmetry": "Au", "relative_intensity": null, "raman_active": false, "kinetic_energy": "Tl 97%"}, {"frequency_cm-1": 30, "symmetry": "B1u (∥ c)", "relative_intensity": 6, "raman_active": false, "kinetic_energy": "Tl 54%, F 27%"}, {"frequency_cm-1": 43, "symmetry": "B3u (∥ a)", "relative_intensity": 4, "raman_active": false, "kinetic_energy": "Tl 57%, F 26%"}, {"frequency_cm-1": 45, "symmetry": "B1u (∥ c)", "relative_intensity": 0, "raman_active": false, "kinetic_energy": "Tl 92%"}, {"frequency_cm-1": 57, "symmetry": "B2g", "relative_intensity": null, "raman_active": true, "kinetic_energy": "F 100%"}, {"frequency_cm-1": 59, "symmetry": "B2u (∥ b)", "relative_intensity": 9, "raman_active": false, "kinetic_energy": "Tl 56%, F 31%"}, {"frequency_cm-1": 59, "symmetry": "B1g", "relative_intensity": null, "raman_active": true, "kinetic_energy": "F 40%, Zr 37%, Mn 22%"}, {"frequency_cm-1": 65, "symmetry": "B2u (∥ b)", "relative_intensity": 0, "raman_active": false, "kinetic_energy": "Tl 98%"}, {"frequency_cm-1": 66, "symmetry": "Au", "relative_intensity": null, "raman_active": false, "kinetic_energy": "F 97%"}, {"frequency_cm-1": 75, "symmetry": "Ag", "relative_intensity": null, "raman_active": true, "kinetic_energy": "F 45%, Zr 35%, Mn 20%"}, {"frequency_cm-1": 83, "symmetry": "B1u (∥ c)", "relative_intensity": 0, "raman_active": false, "kinetic_energy": "F 98%"}, {"frequency_cm-1": 99, "symmetry": "B2g", "relative_intensity": null, "raman_active": true, "kinetic_energy": "F 100%"}, {"frequency_cm-1": 101, "symmetry": "B3g", "relative_intensity": null, "raman_active": true, "kinetic_energy": "Zr 41%, F 32%, Mn 28%"}, {"frequency_cm-1": 116, "symmetry": "B3g", "relative_intensity": null, "raman_active": true, "kinetic_energy": "F 88%"}, {"frequency_cm-1": 124, "symmetry": "Au", "relative_intensity": null, "raman_active": false, "kinetic_energy": "F 100%"}, {"frequency_cm-1": 126, "symmetry": "B1g", "relative_intensity": null, "raman_active": true, "kinetic_energy": "F 84%, Mn 16%"}, {"frequency_cm-1": 127, "symmetry": "B3u (∥ a)", "relative_intensity": 9, "raman_active": false, "kinetic_energy": "F 83%, Mn 15%"}, {"frequency_cm-1": 135, "symmetry": "Ag", "relative_intensity": null, "raman_active": true, "kinetic_energy": "F 86%"}, {"frequency_cm-1": 141, "symmetry": "B3u (∥ a)", "relative_intensity": 6, "raman_active": false, "kinetic_energy": "F 93%"}, {"frequency_cm-1": 151, "symmetry": "B1g", "relative_intensity": null, "raman_active": true, "kinetic_energy": "F 98%"}, {"frequency_cm-1": 156, "symmetry": "B2u (∥ b)", "relative_intensity": 7, "raman_active": false, "kinetic_energy": "F 78%, Mn 16%"}, {"frequency_cm-1": 181, "symmetry": "B3g", "relative_intensity": null, "raman_active": true, "kinetic_energy": "F 69%, Mn 28%"}, {"frequency_cm-1": 190, "symmetry": "Au", "relative_intensity": null, "raman_active": false, "kinetic_energy": "F 100%"}, {"frequency_cm-1": 191, "symmetry": "B1u (∥ c)", "relative_intensity": 25, "raman_active": false, "kinetic_energy": "F 77%, Mn 17%"}, {"frequency_cm-1": 197, "symmetry": "B1u (∥ c)", "relative_intensity": 25, "raman_active": false, "kinetic_energy": "F 79%, Mn 19%"}, {"frequency_cm-1": 201, "symmetry": "B2u (∥ b)", "relative_intensity": 9, "raman_active": false, "kinetic_energy": "Mn 67%, Zr 18%, F 16%", "motion": "stretches Mn–F"}, {"frequency_cm-1": 206, "symmetry": "B3g", "relative_intensity": null, "raman_active": true, "kinetic_energy": "F 94%"}, {"frequency_cm-1": 209, "symmetry": "Ag", "relative_intensity": null, "raman_active": true, "kinetic_energy": "Mn 65%, F 21%", "motion": "stretches Mn–F"}, {"frequency_cm-1": 234, "symmetry": "B2g", "relative_intensity": null, "raman_active": true, "kinetic_energy": "F 100%"}, {"frequency_cm-1": 248, "symmetry": "B3u (∥ a)", "relative_intensity": 18, "raman_active": false, "kinetic_energy": "Mn 62%, F 25%", "motion": "stretches Mn–F"}, {"frequency_cm-1": 258, "symmetry": "B1g", "relative_intensity": null, "raman_active": true, "kinetic_energy": "Mn 59%, F 34%", "motion": "stretches Mn–F"}, {"frequency_cm-1": 268, "symmetry": "B1u (∥ c)", "relative_intensity": 0, "raman_active": false, "kinetic_energy": "Mn 45%, Zr 41%"}, {"frequency_cm-1": 289, "symmetry": "B3u (∥ a)", "relative_intensity": 30, "raman_active": false, "kinetic_energy": "F 75%, Zr 25%"}, {"frequency_cm-1": 296, "symmetry": "B1g", "relative_intensity": null, "raman_active": true, "kinetic_energy": "F 75%, Zr 24%"}, {"frequency_cm-1": 301, "symmetry": "B2u (∥ b)", "relative_intensity": 34, "raman_active": false, "kinetic_energy": "F 71%, Zr 27%", "motion": "stretches Mn–F"}, {"frequency_cm-1": 306, "symmetry": "Ag", "relative_intensity": null, "raman_active": true, "kinetic_energy": "F 73%, Zr 26%", "motion": "stretches Mn–F"}, {"frequency_cm-1": 321, "symmetry": "B3g", "relative_intensity": null, "raman_active": true, "kinetic_energy": "F 45%, Mn 35%, Zr 20%", "motion": "stretches Mn–F"}, {"frequency_cm-1": 333, "symmetry": "B3u (∥ a)", "relative_intensity": 2, "raman_active": false, "kinetic_energy": "F 97%", "motion": "stretches Zr–F"}, {"frequency_cm-1": 338, "symmetry": "B1g", "relative_intensity": null, "raman_active": true, "kinetic_energy": "F 98%", "motion": "stretches Zr–F"}, {"frequency_cm-1": 368, "symmetry": "B3u (∥ a)", "relative_intensity": 36, "raman_active": false, "kinetic_energy": "F 91%", "motion": "stretches Mn–F"}, {"frequency_cm-1": 369, "symmetry": "B1g", "relative_intensity": null, "raman_active": true, "kinetic_energy": "F 90%", "motion": "stretches Mn–F"}, {"frequency_cm-1": 373, "symmetry": "B2u (∥ b)", "relative_intensity": 0, "raman_active": false, "kinetic_energy": "F 99%"}, {"frequency_cm-1": 378, "symmetry": "Ag", "relative_intensity": null, "raman_active": true, "kinetic_energy": "F 99%"}, {"frequency_cm-1": 406, "symmetry": "Ag", "relative_intensity": null, "raman_active": true, "kinetic_energy": "F 82%, Zr 18%", "motion": "stretches Zr–F"}, {"frequency_cm-1": 409, "symmetry": "B2u (∥ b)", "relative_intensity": 75, "raman_active": false, "kinetic_energy": "F 78%, Zr 22%", "motion": "stretches Zr–F"}, {"frequency_cm-1": 424, "symmetry": "B3u (∥ a)", "relative_intensity": 44, "raman_active": false, "kinetic_energy": "F 81%, Zr 17%", "motion": "stretches Zr–F"}, {"frequency_cm-1": 427, "symmetry": "B1g", "relative_intensity": null, "raman_active": true, "kinetic_energy": "F 79%, Zr 19%", "motion": "stretches Zr–F"}, {"frequency_cm-1": 437, "symmetry": "B2u (∥ b)", "relative_intensity": 0, "raman_active": false, "kinetic_energy": "F 100%", "motion": "stretches Zr–F"}, {"frequency_cm-1": 460, "symmetry": "Ag", "relative_intensity": null, "raman_active": true, "kinetic_energy": "F 94%", "motion": "stretches Zr–F and Mn–F"}, {"frequency_cm-1": 471, "symmetry": "Ag", "relative_intensity": null, "raman_active": true, "kinetic_energy": "F 98%", "motion": "stretches Zr–F"}, {"frequency_cm-1": 483, "symmetry": "B1u (∥ c)", "relative_intensity": 100, "raman_active": false, "kinetic_energy": "F 80%, Zr 20%", "motion": "stretches Zr–F"}, {"frequency_cm-1": 496, "symmetry": "B3g", "relative_intensity": null, "raman_active": true, "kinetic_energy": "F 73%, Zr 27%", "motion": "stretches Zr–F"}, {"frequency_cm-1": 533, "symmetry": "B2u (∥ b)", "relative_intensity": 13, "raman_active": false, "kinetic_energy": "F 98%", "motion": "stretches Zr–F and Mn–F"}, {"frequency_cm-1": 574, "symmetry": "B2u (∥ b)", "relative_intensity": 0, "raman_active": false, "kinetic_energy": "F 100%", "motion": "stretches Zr–F and Mn–F"}, {"frequency_cm-1": 584, "symmetry": "Ag", "relative_intensity": null, "raman_active": true, "kinetic_energy": "F 100%", "motion": "stretches Zr–F and Mn–F"}]}, "ground_state": {"method": "r²SCAN+U", "program": "dft", "energy_above_hull_meV_per_atom": 0, "magnetic_order": "antiferromagnetic", "kind_of_order_is_decided_in_this_method": false}, "notes_on_the_results": {"notes": ["The Born charges, as means over directions and each element's atoms, are 1.68 for Tl, 2.60 for Mn, 4.77 for Zr and −1.29 for F. A line's dipole needn't follow from the mean Born charges, since their principal values run from 1.22 to 2.12 for Tl and from −2.35 to −0.65 for F.", "The polar mode at 11 cm⁻¹ is so soft that a small error in the forces would move it far.", "The lowest vibration at Γ, at 11 cm⁻¹, is too near zero to tell whether the crystal would distort.", "The remaining notes are on the crystal's structure and ground state.", "The crystal's relaxation began in space group P2_1/m with 20 atoms in the primitive cell, and ended within 0.03 Å of the higher symmetry of space group Cmcm.", "The magnetic order is undecided, since the lowest states are too close to rank with confidence.", "The gap depends on the order: in r²SCAN+U and on the same k-points, another state, with a net moment of 5.0 μB per formula unit, has a gap that is 0.20 eV narrower.", "The ground state's band edges weren't searched for again with spin–orbit coupling, so its gap with that may be too wide."]}, "run_times": {"this_property": ["r²SCAN+U finite-difference Γ-point phonons with their ground state (40 atoms, 24 k-points, spin-polarised): 25 min on 16 vCPUs (AMD EPYC).", "r²SCAN+U single point with Berry-phase polarisation, 61 runs (40 atoms, 36 k-points, spin-polarised): 25 to 90 s each on 16 vCPUs, summing to 61 min.", "HSE06 single point (40 atoms, 6 k-points, spin-polarised): 47 s on 16 vCPUs (AMD EPYC).", "HSE06 DFPT permittivity and Born charges with their ground state (40 atoms, 6 k-points, further k-points of its own for the field's response, spin-polarised): 12 min on 32 vCPUs (AMD EPYC).", "Together these used 30 vCPU-hours."]}}